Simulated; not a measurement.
{"material": "amorphous SiO₂/largely crystalline HfO₂ with an oxide layer of 50% Al and 50% Y", "family": "dipole layers between amorphous silica and largely crystalline hafnia", "design": {"dopant": "Y", "codopant": "Al", "share": 50}, "added_cations_1e14_per_cm2": {"Al": 3.63, "Y": 3.63}, "method": "Learned potentials made this structure. NEP89 quenched the two films, and PET-MAD relaxed them, and then, with every mass set to 25 u, melted the middle of the stack at 5000 K, held it at 3200 K for 4.5 ps, cooled it to 1400 K in 9 ps and then to 100 K, and relaxed it. r²SCAN at 500 eV (PAW, Γ point, dipole correction) then relaxed it for up to 12 steps, towards 0.12 eV/Å. Atoms tagged 0 stayed where the potentials put them, and those tagged 2 moved as one body. The undoped stacks' and crystalline oxides' values were calculated beforehand in the DFT code, with the same PAW files. A threshold shift is the vacuum step of a blank, which is the same stack with a layer of HfO₂, less this stack's.", "check_against_measurements": "This method missed its check: for six elements, differences between mean shifts were 0.32 V off, where 0.25 was allowed and predicting no change gives 0.44. That supports a large change's direction, and not its size. The other quantities are unchecked. Measured with Al alone, in other stacks: +40 mV for each 10¹⁴/cm² (Suarez-Segovia et al., IEEE Electron Device Letters), and +0.12 V for 0.56 nm of its oxide (Zheng et al., IEEE Transactions on Electron Devices, 2022). Measured with Y alone, in other stacks: −0.14 V for 0.1 nm of its oxide, and −0.22 V for 0.7 nm (Zheng et al., IEEE Transactions on Electron Devices, 2022).", "limits": "There is no silicon channel, gate metal or fixed charge, and the layer was put at the interface by hand. The potentials have no explicit long-range electrostatics. PET-MAD's energies favour large dipoles more than r²SCAN's do, so it probably exaggerates differences between layers. The slab's free faces can set its gap. The melt's height is fixed by an assumed volume for each oxide, which the added thickness mostly repeats.", "note": "This is one small glass. Its step scatters from glass to glass by 0.6 to 1.2 V, depending on the layer, so only the mean of many is a prediction. A state's shares are as the DFT code divides it among the atoms, and another division would give other shares.", "zero_of_the_shifts": "The blank only adds HfO₂ to HfO₂, which should shift nothing, yet its vacuum step lies 0.26 ± 0.05 V from that of the stack with no layer, for an unknown cause. So the zero of these shifts is unsure by about that much, and those from the blank were mostly more negative than the measured ones. This layer's mean shift is negative from the blank and positive from the stack with no layer, so the calculation doesn't show which way it moves a threshold.", "threshold_shift_of_all_cells_V": {"mean": -0.181, "standard_error": 0.07, "cells": 128, "mean_from_the_stack_with_no_layer": 0.084}, "r2SCAN": {"vacuum_step_hafnia_less_silica_eV": -2.076, "slab_gap_eV": 3.79, "highest_filled_state_shares": {"Si": 0.04, "O": 0.95, "Hf": 0.0, "Al": 0.0, "Y": 0.01}, "lowest_empty_state_shares": {"Si": 0.0, "O": 0.42, "Hf": 0.58, "Al": 0.0, "Y": 0.0}, "threshold_shift_V": 1.224, "largest_force_left_eV_per_angstrom": 0.101, "dopants": {"Al": {"effective_coordination_number": 3.93, "oxygen_bond_angstrom": 1.782, "share_of_its_oxygens_on_Si": 0.27, "share_of_its_oxygens_on_Hf": 0.64}, "Y": {"effective_coordination_number": 4.77, "oxygen_bond_angstrom": 2.216, "share_of_its_oxygens_on_Si": 0.53, "share_of_its_oxygens_on_Hf": 0.41}}, "Si_O_Si_bridges": 42, "oxygens_on_one_Si": 12, "O_O_bonds": 0}, "structure_from_the_learned_potentials": {"cell_angstrom": [10.5, 10.5, 29.0], "elements": "Si O Si O O O O O O Si O O O O Si Si O Si O Si O O O O Si O Si Si O O Si O O Si Si Si O O O Si O Si O O O Si Si Si Si O O O O O O O O O O O Si Si O O Si O O Si O O O O O O O Hf Hf O O Hf O O O Hf O O Hf O Hf O O Hf O Hf O O Hf Hf O O Hf O O Hf O O O O Hf Hf Hf O O O O O Hf O Hf O O O O O O O O Hf Hf O O O Hf Hf Hf O O O O O O Hf Hf O Al Y Al Al O Al O Y O Y O O O O O O O O O Y", "tags": "00010100001101010001111001111001111101100101001000011001000111011110001111212111112121212121211111221211212122221112212222211211122122121222122211111111111111111111", "positions_angstrom": [[9.522, 5.212, 6.548], [1.116, 10.161, 7.759], [8.882, 2.516, 6.542], [3.77, 7.248, 12.783], [2.77, 6.05, 5.716], [9.974, 5.215, 12.994], [8.828, 3.955, 5.765], [6.67, 3.954, 9.114], [2.35, 8.626, 5.834], [1.227, 9.735, 6.169], [7.433, 6.642, 17.534], [0.203, 8.954, 16.565], [7.623, 1.512, 6.274], [4.817, 8.154, 10.261], [9.323, 7.994, 6.488], [3.363, 4.475, 9.31], [2.025, 3.406, 5.453], [4.542, 7.228, 8.999], [2.175, 1.933, 7.504], [2.496, 9.703, 11.114], [8.913, 1.344, 10.581], [0.607, 1.889, 9.484], [1.399, 9.938, 12.316], [5.944, 7.46, 8.18], [6.15, 8.318, 6.8], [6.098, 2.114, 11.026], [9.547, 6.703, 13.531], [9.63, 7.766, 9.584], [2.524, 0.284, 9.888], [8.635, 5.38, 7.916], [1.447, 2.0, 6.047], [7.648, 9.844, 11.099], [4.422, 1.846, 15.591], [7.567, 8.213, 11.505], [9.663, 2.805, 16.064], [0.95, 9.15, 13.652], [1.71, 0.561, 5.326], [4.202, 3.115, 9.543], [6.169, 8.183, 12.322], [3.375, 7.465, 6.284], [9.518, 6.581, 5.706], [9.777, 3.573, 13.256], [7.717, 8.217, 6.38], [4.371, 5.742, 9.59], [3.365, 7.484, 7.91], [2.111, 4.739, 6.43], [10.063, 2.571, 10.498], [8.258, 4.146, 8.891], [6.875, 0.624, 7.441], [3.033, 4.495, 7.725], [9.944, 7.774, 7.994], [3.938, 9.795, 11.94], [2.162, 8.867, 14.743], [5.924, 9.937, 6.893], [8.842, 2.826, 8.139], [8.029, 7.569, 10.087], [4.935, 7.755, 5.829], [0.576, 4.932, 6.928], [10.242, 9.147, 5.8], [9.877, 9.383, 9.937], [8.639, 10.397, 9.844], [5.738, 2.663, 9.58], [5.98, 1.523, 8.433], [10.453, 6.731, 10.412], [4.608, 8.314, 11.856], [9.216, 3.954, 10.212], [8.541, 7.593, 12.64], [1.67, 0.915, 8.656], [10.326, 1.927, 6.17], [8.086, 10.448, 8.286], [2.151, 4.637, 10.324], [5.22, 3.87, 19.86], [10.21, 9.999, 14.194], [8.912, 6.512, 15.029], [1.459, 4.791, 23.669], [3.908, 7.172, 14.866], [8.464, 6.236, 22.139], [4.65, 9.237, 18.922], [8.9, 3.758, 19.347], [0.105, 9.322, 19.747], [6.712, 1.974, 18.147], [1.978, 8.952, 19.137], [6.707, 2.4, 21.663], [10.222, 2.115, 19.287], [1.452, 2.348, 23.607], [5.835, 6.703, 15.056], [3.208, 3.643, 23.246], [1.058, 3.738, 19.678], [6.709, 3.65, 23.25], [8.283, 1.306, 20.079], [4.962, 10.042, 23.666], [3.188, 0.24, 19.087], [10.206, 7.643, 21.648], [3.192, 7.145, 19.0], [8.148, 9.015, 16.017], [1.542, 6.344, 20.0], [7.024, 3.063, 19.732], [7.094, 5.494, 15.931], [6.712, 10.37, 21.853], [8.465, 10.048, 23.664], [6.859, 7.243, 19.493], [3.212, 5.114, 21.854], [10.488, 3.211, 14.699], [9.376, 7.431, 16.985], [10.208, 10.369, 21.842], [3.232, 2.239, 18.397], [3.207, 2.393, 21.658], [8.321, 3.758, 16.109], [4.962, 0.985, 22.144], [10.212, 8.897, 23.232], [1.46, 0.982, 22.131], [10.201, 2.397, 21.652], [4.815, 9.179, 15.106], [1.408, 0.85, 20.06], [8.979, 1.301, 15.944], [8.46, 2.355, 23.615], [4.962, 6.233, 22.142], [8.377, 6.12, 20.085], [3.213, 8.896, 23.236], [6.722, 7.648, 21.657], [3.216, 7.642, 21.653], [3.214, 10.366, 21.845], [4.956, 4.794, 23.674], [3.008, 7.572, 16.966], [4.954, 0.966, 20.042], [1.461, 7.6, 23.601], [4.976, 6.645, 19.904], [10.289, 5.387, 19.31], [6.328, 0.024, 18.869], [8.472, 7.604, 23.614], [6.711, 5.121, 21.86], [3.208, 5.389, 15.08], [8.46, 0.989, 22.137], [1.461, 6.228, 22.135], [3.224, 3.694, 19.709], [4.955, 2.351, 23.62], [3.257, 5.143, 18.315], [4.967, 7.601, 23.612], [8.461, 4.798, 23.671], [10.211, 5.115, 21.85], [5.96, 10.482, 16.845], [6.717, 8.898, 23.242], [10.207, 3.644, 23.242], [1.463, 10.042, 23.657], [9.515, 10.141, 15.773], [3.591, 3.785, 16.435], [4.302, 0.161, 15.985], [1.98, 8.944, 16.541], [7.537, 9.038, 19.273], [6.558, 9.521, 15.379], [2.273, 8.199, 10.632], [7.36, 1.287, 12.425], [2.885, 10.396, 17.022], [1.685, 6.35, 11.491], [8.25, 3.068, 13.29], [0.079, 2.718, 17.373], [10.237, 5.697, 17.381], [6.847, 0.407, 14.334], [9.911, 7.709, 18.877], [0.478, 7.536, 13.384], [10.001, 0.157, 18.544], [5.731, 4.157, 16.322], [0.074, 2.822, 12.027], [6.677, 2.099, 15.951]]}, "structure_after_r2SCAN": {"cell_angstrom": [10.5, 10.5, 29.0], "elements": "Si O Si O O O O O O Si O O O O Si Si O Si O Si O O O O Si O Si Si O O Si O O Si Si Si O O O Si O Si O O O Si Si Si Si O O O O O O O O O O O Si Si O O Si O O Si O O O O O O O Hf Hf O O Hf O O O Hf O O Hf O Hf O O Hf O Hf O O Hf Hf O O Hf O O Hf O O O O Hf Hf Hf O O O O O Hf O Hf O O O O O O O O Hf Hf O O O Hf Hf Hf O O O O O O Hf Hf O Al Y Al Al O Al O Y O Y O O O O O O O O O Y", "tags": "00010100001101010001111001111001111101100101001000011001000111011110001111212111112121212121211111221211212122221112212222211211122122121222122211111111111111111111", "positions_angstrom": [[9.522, 5.212, 6.548], [1.116, 10.161, 7.759], [8.882, 2.516, 6.542], [3.768, 7.39, 12.757], [2.77, 6.05, 5.716], [10.012, 5.397, 12.909], [8.828, 3.955, 5.765], [6.67, 3.954, 9.114], [2.35, 8.626, 5.834], [1.227, 9.735, 6.169], [7.477, 6.962, 17.437], [0.186, 9.345, 16.427], [7.623, 1.512, 6.274], [4.823, 8.194, 10.227], [9.323, 7.994, 6.488], [3.34, 4.48, 9.312], [2.025, 3.406, 5.453], [4.542, 7.228, 8.999], [2.175, 1.933, 7.504], [2.531, 9.789, 11.06], [8.967, 1.4, 10.54], [0.654, 1.916, 9.494], [1.403, 10.126, 12.192], [5.944, 7.46, 8.18], [6.15, 8.318, 6.8], [6.102, 2.154, 11.014], [9.595, 6.891, 13.44], [9.637, 7.819, 9.579], [2.612, 0.334, 9.822], [8.635, 5.38, 7.916], [1.447, 2.0, 6.047], [7.646, 9.94, 11.047], [4.459, 2.203, 15.413], [7.562, 8.322, 11.449], [9.686, 3.11, 15.952], [0.92, 9.37, 13.529], [1.71, 0.561, 5.326], [4.192, 3.133, 9.548], [6.179, 8.27, 12.278], [3.375, 7.465, 6.284], [9.518, 6.581, 5.706], [9.803, 3.761, 13.17], [7.717, 8.217, 6.38], [4.332, 5.763, 9.624], [3.365, 7.484, 7.91], [2.111, 4.739, 6.43], [10.111, 2.632, 10.474], [8.258, 4.146, 8.891], [6.875, 0.624, 7.441], [3.033, 4.495, 7.725], [9.944, 7.774, 7.994], [3.966, 9.891, 11.881], [2.127, 9.184, 14.635], [5.924, 9.937, 6.893], [8.842, 2.826, 8.139], [8.029, 7.643, 10.049], [4.935, 7.755, 5.829], [0.576, 4.932, 6.928], [10.242, 9.147, 5.8], [9.901, 9.431, 9.931], [8.67, 10.451, 9.819], [5.726, 2.673, 9.563], [5.98, 1.523, 8.433], [10.468, 6.802, 10.424], [4.622, 8.41, 11.809], [9.233, 3.994, 10.195], [8.576, 7.772, 12.574], [1.67, 0.915, 8.656], [10.326, 1.927, 6.17], [8.086, 10.448, 8.286], [2.115, 4.659, 10.309], [5.285, 4.304, 19.69], [10.134, 10.212, 13.99], [8.948, 6.758, 14.935], [1.508, 5.279, 23.524], [3.872, 7.494, 14.83], [8.513, 6.724, 21.994], [4.632, 9.668, 18.764], [8.941, 4.194, 19.19], [0.14, 9.697, 19.631], [6.746, 2.344, 17.982], [1.99, 9.394, 18.932], [6.756, 2.889, 21.518], [10.263, 2.525, 19.166], [1.501, 2.836, 23.461], [5.824, 7.088, 15.066], [3.257, 4.132, 23.1], [1.111, 4.179, 19.533], [6.758, 4.138, 23.104], [8.329, 1.766, 19.947], [5.011, 10.53, 23.52], [3.196, 0.689, 18.909], [10.255, 8.131, 21.503], [3.234, 7.582, 18.864], [8.127, 9.297, 15.888], [1.583, 6.816, 19.867], [7.073, 3.47, 19.544], [7.119, 5.834, 15.824], [6.761, 10.858, 21.707], [8.514, 10.536, 23.518], [6.902, 7.646, 19.344], [3.261, 5.602, 21.708], [10.546, 3.449, 14.6], [9.407, 7.778, 16.854], [10.258, 10.858, 21.697], [3.272, 2.684, 18.245], [3.256, 2.881, 21.512], [8.363, 4.081, 15.985], [5.011, 1.473, 21.998], [10.261, 9.385, 23.086], [1.509, 1.47, 21.986], [10.25, 2.885, 21.507], [4.782, 9.521, 14.959], [1.472, 1.312, 19.92], [9.008, 1.605, 15.824], [8.509, 2.843, 23.47], [5.011, 6.721, 21.997], [8.426, 6.562, 19.965], [3.262, 9.384, 23.09], [6.771, 8.137, 21.512], [3.264, 8.13, 21.508], [3.263, 10.854, 21.7], [5.005, 5.282, 23.528], [3.007, 7.982, 16.843], [4.976, 1.402, 19.89], [1.51, 8.088, 23.456], [5.017, 7.095, 19.778], [10.337, 5.803, 19.191], [6.315, 0.42, 18.701], [8.521, 8.093, 23.469], [6.76, 5.609, 21.715], [3.171, 5.716, 15.001], [8.509, 1.477, 21.992], [1.51, 6.716, 21.99], [3.282, 4.141, 19.565], [5.004, 2.839, 23.474], [3.315, 5.589, 18.195], [5.016, 8.089, 23.467], [8.51, 5.287, 23.525], [10.26, 5.603, 21.704], [5.942, 10.825, 16.693], [6.766, 9.386, 23.096], [10.256, 4.133, 23.096], [1.512, 10.53, 23.511], [9.465, 10.438, 15.569], [3.63, 4.106, 16.289], [4.299, 0.525, 15.792], [1.966, 9.351, 16.429], [7.535, 9.446, 19.09], [6.525, 9.781, 15.276], [2.285, 8.281, 10.612], [7.455, 1.429, 12.358], [2.884, 10.816, 16.846], [1.725, 6.418, 11.458], [8.274, 3.268, 13.22], [0.108, 3.061, 17.255], [10.327, 6.084, 17.267], [6.888, 0.654, 14.249], [9.923, 8.118, 18.733], [0.511, 7.737, 13.32], [10.022, 0.559, 18.49], [5.771, 4.48, 16.168], [0.102, 2.925, 12.001], [6.708, 2.427, 15.776]]}, "run_times": ["melt and quench of 2 cells with the learned potential PET-MAD, 64 runs (164 atoms): 1,967 to 5,320 s each on 4 vCPUs (AMD EPYC, Intel Xeon).", "r²SCAN relaxation, 128 runs (164 atoms): 101 to 835 s each on 16 vCPUs (AMD EPYC, Intel Xeon).", "HSE06 single point, 4 runs (164 atoms): 487 to 615 s each on 16 vCPUs (AMD EPYC)."]}